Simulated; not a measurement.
{"formula": "SrBi2Ta2O9", "space_group": "Cmc2_1", "property": "point defect", "of": {"defect": "F on O's site", "site": ["O", "4a", 0, 0.2068, 0.4828]}, "method": {"name": "r²SCAN supercell at one k-point, searched from several starting structures in PBEsol, corrected for its size, and set against HSE06's band edges, with the energies of the states that are stable or nearly so from a larger supercell of 252 atoms", "program": "VASP 6.6.1, with our DFT code for the band edges and the permittivity, and pydefect 0.10.1 for the correction", "known_error": "Twenty donors' levels were 0.15 eV from measured ones on average, but the seven deeper than 0.1 eV were 0.4 off and the worst 1.4; formation energies were 0.5 eV off for Schottky and Frenkel pairs, nearly all in halides, and a like calculation of neutral oxygen vacancies was 0.8 eV off; those tests had no larger supercell."}, "structure": {"cell": {"a": 25.136, "b": 5.553, "c": 5.558}, "sites": [["Sr", "4a", 0, 0.2479, 0], ["Bi", "8b", 0.1999, 0.2819, 0.0865], ["Ta", "8b", 0.0833, 0.2521, 0.4971], ["O", "4a", 0, 0.2068, 0.4828], ["O", "8b", 0.0675, 0.491, 0.7453], ["O", "8b", 0.0836, 0.0132, 0.2252], ["O", "8b", 0.1567, 0.317, 0.4772], ["O", "8b", 0.2502, 0.0203, 0.2954]], "relaxed_in": "r²SCAN", "starting_structure": "a measured one from the Crystallography Open Database"}, "values": {"host_band_gap_eV": 3.75, "stable_charges": [1, 0], "transition_levels": [{"charges": "+1/0", "above_valence_band_eV": 3.75, "below_conduction_band_eV": 0.0, "kind": "shallow donor"}], "formation_energy_with_fermi_level_at_valence_band_top_eV": {"+1": -2.49, "0": 1.26}, "formation_energy_with_fermi_level_in_mid_gap_eV": -0.61, "growth_for_these_energies": {"favours_the_defect": "most", "chemical_potentials_from_elements_at_0_K_eV": {"F": -3.84, "O": -2.25}, "in_equilibrium_with": ["elemental Bi", "solid SrF₂ from the Materials Project", "solid BiTaO₄ from the Materials Project", "solid SrTa₂O₆ from the Materials Project"]}}, "ground_state": {"method": "r²SCAN", "program": "our DFT code", "energy_above_hull_meV_per_atom": 0, "magnetic_order": "none"}, "notes_on_the_results": {"notes": ["Charges from +1 to −1 were calculated, in a supercell of 112 atoms whose images lie 11.1 Å apart. There, at one mean-value k-point, away from Γ, VASP relaxed 27 defect structures with PBEsol, and then, with r²SCAN, the best at each charge that the defect held. A relaxation stops, often at its first step in the second functional, once it is predicted to gain under 4 meV more in the first or 8 meV in the second, and that gain is counted. One that runs out of steps may have up to 50 meV left. The size correction (after Kumagai and Oba) uses a static permittivity of 66 to 86 by axis. Each of three sites of O had its own search through the charges. The numbers here are for the site O1, on which the defect costs least in r²SCAN, to within 0.05 eV, at a charge of +1. Of the five sites that O has, only three were calculated.", "Aligned by the mean electrostatic potential, HSE06's valence-band top lies 0.57 eV below r²SCAN's, and its conduction-band bottom 0.24 eV above r²SCAN's, whose gap is 2.93 eV with the supercell's settings. These values leave out spin–orbit coupling, which narrows the ground state's gap by 0.02 eV. Unless it is said below, a deep level stays put while those edges move, so its depth changes by that edge's shift.", "With r²SCAN, VASP also relaxed the states that are stable or nearly so in a larger supercell, of 252 atoms whose images lie 15.1 Å apart, and corrected them likewise. That changed their energies by 0.00 eV at +1. The results include those changes, while the structures and any other state's energy are the first cell's. Counting from the valence-band top, the first cell alone gave (+1/0) shallow, under 0.01 eV from the conduction-band bottom by a hydrogen-like model.", "The level (+1/0) is shallow: no deeper state of its electron was found by a search that began in PBEsol, and a hydrogen-like model with a calculated band mass of 0.55 free-electron masses binds it by under 0.01 eV.", "At a charge of +1, it has 2 Ta at 2.30 Å, 3 Sr at 2.52 to 2.91 Å and 8 O at 2.71 to 2.73 Å, where O had 2 Ta at 2.11 Å, 3 Sr at 2.53 to 2.88 Å and 8 O at 2.73 to 2.78 Å.", "The levels on the other sites are only for information, and are from r²SCAN's energies in the first supercell, counted from HSE06's valence-band top. On O4 it costs 0.19 eV more in mid-gap, and has (+1/0) shallow, under 0.01 eV from the conduction-band bottom by a hydrogen-like model. On O3 it costs 0.70 eV more in mid-gap, and has (+1/0) shallow, under 0.01 eV from the conduction-band bottom by a hydrogen-like model.", "F₂ and O₂ are taken as no richer than at 1000 K and 1 bar, and all else is at 0 K. With the Fermi level less than 2.49 eV above the valence-band top its energy is below zero, so it would form until it had pushed the Fermi level back.", "A DX centre isn't ruled out, since the search has missed that deep state of charge −1 in other such donors. Only the nearest neighbours are listed, so longer bonds may be left out. An element's sites are numbered in the order in which the structure lists them. In such a compound of Bi and Ta, HSE06's gap may be too wide as well as too narrow, and the levels' depths err with it. The edges' error also passes into the formation energies of charged states, and of those with a shallow or localised carrier.", "The remaining notes are on the crystal's structure and ground state.", "Without spin–orbit coupling, a wide gap in r²SCAN of an oxide of Bi is typically within about 10% of the measured edge of absorption."]}, "run_times": {"this_property": ["Our DFT code, r²SCAN single point (28 atoms, 36 k-points): 13 s on 4 vCPUs (AMD EPYC).", "Our DFT code, HSE06 single point with band energies (28 atoms, 36 k-points, bands at 3 k-points): 3.7 min on 16 vCPUs (AMD EPYC).", "Our DFT code, r²SCAN single point with band energies (28 atoms, 72 k-points, bands at 4 k-points): 10 s on 16 vCPUs (AMD EPYC).", "Our DFT code, r²SCAN DFPT Γ-point phonons, permittivity and Born charges with their ground state (28 atoms, 48 k-points, further k-points of its own for the field's response): 2.9 min on 16 vCPUs (AMD EPYC).", "pydefect, finite-size charge corrections, 28 runs: 2 to 3 s each on 4 vCPUs, summing to 62 s.", "Its runs, timed or not, include those on the perfect crystal, and any on an element, but not those behind its hull of competing phases."]}}